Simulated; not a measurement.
{"formula": "Ba2FeO4", "space_group": "P2_1/c", "property": "surface energy and band edges", "of": {"face": "(0 0 1)", "termination": "Ba, with O at 0.36 Å beneath it as cut"}, "method": {"name": "r²SCAN+U (U = 2.5 eV on Fe) on a slab, with HSE06 for the band edges that are marked so", "program": "dft", "known_error": "Magnets with a gap are untested, and on ten faces of other crystals ionisation energies were on average 0.8 eV too low in r²SCAN and 0.4 eV off in HSE06, and up to 1.7 and 1.1 too low. No slab in those tests had a U."}, "notes": ["The slab was started in the crystal's magnetic order, and no other was tried at the face.", "The band edges are the crystal's own, and leave out the face's states in the gap.", "The moments are sizes, for each element's outermost atoms, however deep those lie. Each is within a sphere whose radius is about 0.4 of its atom's shortest bond, so a change in that bond at the face changes the value by that alone.", "The cut breaks 17.0 Ba–O (2.71 to 3.06 Å) bonds per nm², besides 8.5 Ba–O (3.50 to 3.64 Å) contacts, for the two new faces together.", "In the slab's middle, the orbitals that have a U started from the crystal's own filling. Near its faces they went on from a thinner slab's, which had started from that too. The free atoms were slightly shaken. The outer ions' other fillings weren't searched, and one may lie lower.", "The slab is bare and stoichiometric. A learned potential (PET-OMat) chose its cut and starting positions, from which r²SCAN+U relaxed it, with its middle held. A reconstruction may have been missed.", "The remaining notes are on the crystal's structure and ground state.", "A real form can lie above another if it is made at high pressure or temperature. DFT can also misrank two forms, as r²SCAN puts rutile above anatase, and hcp Co above bcc.", "In our tests on oxides, the gap in r²SCAN with a U missed measured ones by 0.5 eV on average, and was about as often too wide as too narrow.", "r²SCAN+U can choose the wrong magnetic order, or give one to a crystal that really has none."], "caution": "Some of these results are doubtful; see the notes after them.", "values": {"surface_energy_J_per_m2": 0.6, "ionisation_energy_eV": 3.7, "electron_affinity_eV": 2.48, "ionisation_energy_hse06_eV": 4.42, "electron_affinity_hse06_eV": 1.95, "gap_at_face_eV": 1.1, "empty_surface_states_below_conduction_bottom_eV": 0.12, "tensile_surface_stress_averaged_over_directions_N_per_m": 0.6, "outer_atoms_move_out_from_slab_middle_A": {"Ba": -0.12}, "moment_within_spheres_of_topmost_atoms_μB": {"Fe": 3.0}, "their_moment_within_spheres_in_the_crystal_μB": {"Fe": 3.01}}, "structure": {"cell": {"a": 6.136, "b": 7.672, "c": 11.484, "beta": 118.31}, "sites": [["Ba", "4e", 0.0251, 0.0065, 0.3032], ["Ba", "4e", 0.3213, 0.6536, 0.5782], ["Fe", "4e", 0.3414, 0.2218, 0.5836], ["O", "4e", 0.1294, 0.1871, 0.1324], ["O", "4e", 0.2429, 0.1639, 0.929], ["O", "4e", 0.3114, 0.5056, 0.1016], ["O", "4e", 0.3326, 0.7433, 0.3387]], "relaxed_in": "r²SCAN+U (U = 2.5 eV on Fe)", "starting_structure": "a measured one from the Crystallography Open Database", "slab": {"atoms": 168, "thickness_A": 30.3, "surface_cell": {"a": 7.67, "b": 12.27, "gamma": 90.0}}}, "ground_state": {"method": "r²SCAN+U", "program": "dft", "energy_above_hull_meV_per_atom": 34, "magnetic_order": "antiferromagnetic"}, "notes_on_the_results": {"notes": ["In HSE06 the crystal and the slab may have their open shells in different states, so its band edges are less sure.", "The remaining notes are on the crystal's structure and ground state.", "The crystal lies 34 meV per atom above another structure of this formula, one from our own calculations in space group Cmce."]}, "run_times": {"this_property": ["The learned potential PET-OMat, first guess at the structure, which DFT may not use (56 atoms): 21 s on 4 vCPUs (AMD EPYC).", "The learned potential PET-OMat, screening and relaxations of candidate slabs, 6 runs: from 9 s (at most 96 atoms) to 25 min (at most 200 atoms, 13 faces) on 16 vCPUs (AMD EPYC), summing to 37 min.", "r²SCAN+U relaxation in a fixed cell, 11 runs (spin-polarised): from 2.2 min (56 atoms, 16 k-points, 5 steps) to 23 min (168 atoms, 6 k-points, cell with vacuum, 8 steps) on 16 vCPUs (AMD EPYC), summing to 95 min.", "r²SCAN+U single point, 14 runs (spin-polarised): from 43 s (56 atoms, 16 k-points) to 19 min (168 atoms, 9 k-points, cell with vacuum) on 16 vCPUs (AMD EPYC), summing to 68 min.", "r²SCAN+U single point with band energies, 4 runs (spin-polarised): from 28 s (56 atoms, 9 k-points, bands at 1 k-point) to 32 min (168 atoms, 6 k-points, bands at 17 k-points, cell with vacuum) on 16 vCPUs (AMD EPYC), summing to 87 min.", "HSE06 single point with band energies (56 atoms, 9 k-points, bands at 1 k-point, spin-polarised): 90 s on 32 vCPUs (AMD EPYC).", "HSE06 single point, 3 runs (112 atoms, spin-polarised, cell with vacuum): from 78 min (2 k-points) to 11 h (4 k-points) on 32 vCPUs, summing to 22 h.", "Together these used 777 vCPU-hours.", "These runs were for 3 cuts of its faces together."]}}